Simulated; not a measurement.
{"formula": "SrZnOS", "space_group": "Cmcm", "property": "relaxed structure and formation energy", "method": {"name": "r²SCAN", "program": "dft", "known_error": "On compounds other than oxides and halides in our tests, it missed measured formation enthalpies by 0.06 eV per atom and volumes by 1.6% on average. Its competing phases and elements may have used any of our builds. Put on one zero, their energies agreed within 0.13 meV per atom in nine of ten, but about one magnetic run in fifty ended in another state."}, "notes": ["A learned potential took the relaxation's first steps, and DFT finished it. No distortion of lower symmetry was looked for, except any that an order of spins or orbitals brings, so the crystal may be unstable against one.", "The hull is built from a list of measured and predicted phases of these elements, in the same method. Most of those were relaxed by a learned potential and then loosely by DFT, which in a few left the potential's cell as it was.", "The gap in r²SCAN is typically 20 to 30% too narrow, by our tests."], "values": {"formation_energy_eV_per_atom": -2.028, "energy_above_hull_meV_per_atom": 26, "cohesive_energy_eV_per_atom": 4.29, "band_gap_eV": 2.99, "gap_is_direct": true, "least_direct_gap_eV": 2.99, "density_g_per_cm3": 4.75, "volume_Å3_per_atom": 17.58, "magnetic_order": "none", "dimensions_of_bonding": 3, "is_polar": false, "nearest_neighbours_Å": {"Zn–O": 1.97, "Zn–S": 2.28, "Sr–O": 2.73}, "neighbours": {"Sr": "4 O at 2.73 Å, 4 S (2 at 3.08 and 2 at 3.21 Å) and 2 Zn at 3.21 Å [1 more S at 3.81 Å]", "Zn": "2 O at 1.97 Å (97° apart) and 2 S at 2.28 Å [ZnO₂S₂ tetrahedron, angles 97 to 115°]", "O": "2 Zn at 1.97 Å (180° apart) and 4 Sr at 2.73 Å", "S": "2 Zn at 2.28 Å (115° apart) and 4 Sr (2 at 3.08 and 2 at 3.21 Å)"}, "shortest_distances_of_other_pairs_Å": {"Sr–Sr": 3.83, "Zn–Zn": 3.83}, "lowest_mixture_of_other_formulas": [{"formula": "ZnO", "space_group": "P6_3mc", "share_of_atoms": 0.5, "formation_energy_eV_per_atom": -1.636, "structure_is_from": "the Materials Project"}, {"formula": "SrS", "space_group": "Fm-3m", "share_of_atoms": 0.5, "formation_energy_eV_per_atom": -2.464, "structure_is_from": "the Materials Project"}], "energy_above_that_mixture_meV_per_atom": 23}, "structure": {"cell": {"a": 3.827, "b": 12.439, "c": 5.908}, "sites": [["Sr", "4c", 0, 0.3972, 0.25], ["Zn", "4c", 0, 0.1043, 0.25], ["O", "4a", 0, 0, 0], ["S", "4c", 0, 0.7033, 0.25]], "relaxed_in": "r²SCAN", "before_relaxation": {"source": "a calculated one from the Open Quantum Materials Database", "space_group": "Cmcm", "cell": {"a": 3.822, "b": 12.483, "c": 5.913}, "sites": [["Sr", "4c", 0, 0.3975, 0.25], ["Zn", "4c", 0, 0.1067, 0.25], ["O", "4a", 0, 0, 0], ["S", "4c", 0, 0.7064, 0.25]]}}, "notes_on_the_results": {"notes": ["Through its 4 O and 4 S, Sr shares faces with 2 Sr, edges with 6 Sr and 7 Zn, and corners with 6 Sr and 2 Zn. Through its 2 O and 2 S, Zn shares edges with 7 Sr, and corners with 2 Sr and 4 Zn (Zn–S/O–Zn 115 to 180°).", "The formation energy is relative to fcc Sr (ferromagnetic in r²SCAN, unlike the real metal; the moments lower that metal by about 8 meV per Sr atom), hcp Zn, O₂ molecules and orthorhombic S₈.", "The crystal lies 26 meV per atom above another structure of this formula, one from OQMD in space group P6_3mc. That structure has a formation energy of −2.054 eV per atom and 19.2 Å³ per atom, and is listed with 8 atoms in its primitive cell. On its own mesh of k-points, that structure's gap is 3.1 eV in r²SCAN.", "No moments survive from a start with parallel spins.", "The band gap is direct, at Γ. The conduction bands are as low at the zone-boundary point k = (0, 1, 0), to within 0.01 eV. Here k is in the reciprocal axes of the conventional cell."]}, "run_times": {"relaxation_and_ground_state": ["The learned potential PET-MAD, first guess at the structure, which DFT may not use (8 atoms): 10 s on 4 vCPUs (Intel Xeon).", "r²SCAN single point, 2 runs (8 atoms): 12 s (320 k-points) and 19 s (72 k-points, spin-polarised) on 4 vCPUs (Intel Xeon).", "r²SCAN relaxation (8 atoms, 72 k-points, 5 steps): 16 s on 4 vCPUs (Intel Xeon).", "r²SCAN single point with band energies, 2 runs (8 atoms, 72 k-points): 9 s (bands at 8 k-points) and 22 s (bands at 83 k-points) on 4 vCPUs (Intel Xeon).", "Together these used 5.9 vCPU-minutes."]}}